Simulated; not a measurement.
{"material": "amorphous P₀.₈Sc₀.₂O₂.₃ on InP", "family": "amorphous insulators on silicon, germanium and other cubic channels", "design": {"channel": "InP", "host": "P", "guest": "Sc", "share": 0.2, "nitrogen": 0}, "what": "one periodic stack of amorphous P₀.₈Sc₀.₂O₂.₃ and InP(001), with two interfaces", "formula": "In48Sc9O118P77", "method": "A stack is periodic, with two abrupt interfaces on InP(001), and has no native oxide, interlayer, hydrogen or fixed charge. Both of the channel's faces end in In. The insulator has just enough extra anions to take the electrons of the faces' cut bonds. The insulator was melted and quenched between the faces by the learned potential PET-MAD, with every mass set to 25 u, under restraints that keep the channel whole, its back bonds free of anions, the anions apart and the film unpolarised. Then r²SCAN relaxed it for up to about eight steps at one k-point, with the channel's inner planes held, and lined up the two sides by the potentials at their atoms. The insulator's edges are medians over 5 cells of the glass alone, which PET-MAD quenched and r²SCAN relaxed. They are from PBE0 with 1/ε∞ of exact exchange, in one snapshot of PET-MAD's zero-point and 300 K vibrations. The channel's edges are HSE06's at r²SCAN's lattice, with the valence edge raised as spin–orbit coupling raises r²SCAN's. The code is our DFT code, but for the channel's lattice and spin–orbit shift and the glass's ε∞, which are VASP's.", "check_against_measurements": {"summary": "This method failed its check, against internal photoemission from one group on 12 channels and photoemission from seven groups on silicon. Between channels, a change in the insulator's conduction edge over the channel's valence edge was 0.68 eV off (root mean square), where 0.5 was allowed and predicting no change gives 0.70. A change of insulator was 0.69 eV off for electrons, against 0.64, and 0.87 for holes, against 0.92. Without silica, both were about twice as far off as predicting no change. Against internal photoemission, the conduction edges of insulators other than silica lay 0.5 eV too low on silicon, on average, and 0.5 eV too high on germanium. Barriers for holes were 0.7 eV too high on average, and Al₂O₃'s and HfO₂'s on silicon 0.9 to 2.3 eV too high. Nine of the alloy channels weren't compared, SiGe among them. The channel's gap, which the barrier for electrons subtracts, is unchecked, as are the density, the permittivity and the bonds.", "properties": {}}, "caveats": ["The potential feels no long-range field, and it sets where the ions near the interface end up, and so the interface's dipole. Melting eight pairs again in r²SCAN moved their mean barriers by up to 0.7 eV, and the standard errors leave that out.", "A stack has a gap if r²SCAN gives it over 0.3 eV at its one k-point. The others are averaged in, and the mean is unsound if they are the majority.", "By our own rule, a cell is partly crystallised if its cations' strongest Bragg peak is over half a perfect crystal's. Glassy ones have 0.15 to 0.4 of it, and some lie between.", "The hybrid's gaps of these glasses can miss those of real films by about 2 eV either way. Silica's is 9.9 eV against a measured 8.9 (Afanas'ev and Stesmans, 2000)."], "this_stack": {"electron_barrier_ev": 5.844, "hole_barrier_ev": 1.682, "r2scan_gap_at_one_k_point_ev": 0.451}, "mean_of_all_stacks": {"electron_barrier_ev": 4.974, "hole_barrier_ev": 2.552, "percent_with_a_gap": 70.0}, "partly_crystallised": false, "strongest_bragg_peak_of_the_cations": 0.168, "mean_atom_of_the_channel_faces": {"bonds_to_insulator_anions": 2.625, "bonds_to_insulator_cations": 0.25, "bonds_along_the_face": 0.0, "share_with_under_four_bonds": 0.0}, "largest_force_left_ev_angstrom": 0.344, "quench_ps": 14.4, "structure_from_learned_potential": {"lattice_angstrom": [[11.81, 0.0, 0.0], [0.0, 11.81, 0.0], [0.0, 0.0, 35.532]], "sites_fractional": [["In", 0.9727, 0.9607, 0.4164], ["In", 0.2795, 0.2506, 0.4205], ["In", 0.0059, 0.5059, 0.4082], ["In", 0.2552, 0.7389, 0.4153], ["In", 0.4836, 0.9894, 0.4083], ["In", 0.7697, 0.2549, 0.406], ["In", 0.4785, 0.4765, 0.419], ["In", 0.7647, 0.7663, 0.4142], ["P", 0.133, 0.3664, 0.3757], ["P", 0.3741, 0.127, 0.3702], ["P", 0.1296, 0.8696, 0.3759], ["P", 0.3819, 0.6193, 0.3744], ["P", 0.6225, 0.3758, 0.3751], ["P", 0.8889, 0.1144, 0.3716], ["P", 0.6223, 0.8663, 0.3724], ["P", 0.8701, 0.6257, 0.371], ["In", 0.0065, 0.2525, 0.3321], ["In", 0.2465, 0.9977, 0.3319], ["In", 0.0021, 0.7497, 0.3317], ["In", 0.248, 0.498, 0.3332], ["In", 0.5027, 0.2519, 0.3311], ["In", 0.7489, 0.9994, 0.3317], ["In", 0.497, 0.7445, 0.331], ["In", 0.7465, 0.498, 0.3315], ["P", 0.125, 0.125, 0.2908], ["P", 0.375, 0.375, 0.2908], ["P", 0.125, 0.625, 0.2908], ["P", 0.375, 0.875, 0.2908], ["P", 0.625, 0.125, 0.2908], ["P", 0.875, 0.375, 0.2908], ["P", 0.625, 0.625, 0.2908], ["P", 0.875, 0.875, 0.2908], ["In", 0.0, 0.0, 0.2493], ["In", 0.25, 0.25, 0.2493], ["In", 0.0, 0.5, 0.2493], ["In", 0.25, 0.75, 0.2493], ["In", 0.5, 0.0, 0.2493], ["In", 0.75, 0.25, 0.2493], ["In", 0.5, 0.5, 0.2493], ["In", 0.75, 0.75, 0.2493], ["P", 0.125, 0.375, 0.2077], ["P", 0.375, 0.125, 0.2077], ["P", 0.125, 0.875, 0.2077], ["P", 0.375, 0.625, 0.2077], ["P", 0.625, 0.375, 0.2077], ["P", 0.875, 0.125, 0.2077], ["P", 0.625, 0.875, 0.2077], ["P", 0.875, 0.625, 0.2077], ["In", 0.0, 0.25, 0.1662], ["In", 0.25, 0.0, 0.1662], ["In", 0.0, 0.75, 0.1662], ["In", 0.25, 0.5, 0.1662], ["In", 0.5, 0.25, 0.1662], ["In", 0.75, 0.0, 0.1662], ["In", 0.5, 0.75, 0.1662], ["In", 0.75, 0.5, 0.1662], ["P", 0.125, 0.125, 0.1246], ["P", 0.375, 0.375, 0.1246], ["P", 0.125, 0.625, 0.1246], ["P", 0.375, 0.875, 0.1246], ["P", 0.625, 0.125, 0.1246], ["P", 0.875, 0.375, 0.1246], ["P", 0.625, 0.625, 0.1246], ["P", 0.875, 0.875, 0.1246], ["In", 0.0017, 0.995, 0.0804], ["In", 0.2428, 0.2557, 0.0846], ["In", 0.0003, 0.4999, 0.0813], ["In", 0.2475, 0.7522, 0.0813], ["In", 0.5025, 0.9969, 0.0843], ["In", 0.7515, 0.2514, 0.0835], ["In", 0.4998, 0.5023, 0.0844], ["In", 0.7518, 0.7543, 0.0818], ["P", 0.1347, 0.3741, 0.0361], ["P", 0.3648, 0.1207, 0.0472], ["P", 0.1206, 0.8667, 0.0351], ["P", 0.3849, 0.631, 0.0409], ["P", 0.6292, 0.3814, 0.0444], ["P", 0.8806, 0.1331, 0.0395], ["P", 0.626, 0.8841, 0.0402], ["P", 0.8871, 0.6364, 0.0414], ["In", 0.0096, 0.2385, 0.9946], ["In", 0.2771, 0.9798, 0.0018], ["In", 0.0214, 0.7302, 0.9839], ["In", 0.2739, 0.4985, 0.9984], ["In", 0.4837, 0.2569, 0.0125], ["In", 0.7454, 0.0202, 0.9984], ["In", 0.5372, 0.7262, 0.9987], ["In", 0.7451, 0.5274, 0.0037], ["O", 0.991, 0.612, 0.66], ["P", 0.396, 0.858, 0.9489], ["O", 0.8115, 0.4918, 0.5708], ["O", 0.4621, 0.2044, 0.6999], ["P", 0.1113, 0.0898, 0.4762], ["O", 0.6361, 0.1785, 0.9798], ["O", 0.0491, 0.396, 0.8519], ["P", 0.6633, 0.5936, 0.4829], ["O", 0.2906, 0.3198, 0.723], ["P", 0.7067, 0.0341, 0.4593], ["O", 0.4056, 0.7315, 0.6554], ["O", 0.4408, 0.3376, 0.8211], ["O", 0.9541, 0.0899, 0.566], ["O", 0.4199, 0.004, 0.5141], ["P", 0.1765, 0.6217, 0.4793], ["O", 0.5791, 0.1031, 0.8413], ["O", 0.7856, 0.9602, 0.4362], ["P", 0.8984, 0.7924, 0.5747], ["Sc", 0.5583, 0.639, 0.8673], ["O", 0.3693, 0.1599, 0.7616], ["P", 0.3439, 0.8182, 0.8716], ["P", 0.2051, 0.6447, 0.9177], ["O", 0.787, 0.0611, 0.9439], ["P", 0.0434, 0.5097, 0.8725], ["P", 0.5706, 0.3516, 0.6128], ["O", 0.1111, 0.3594, 0.5429], ["O", 0.5243, 0.3558, 0.6552], ["O", 0.2485, 0.0695, 0.9514], ["Sc", 0.4614, 0.1784, 0.807], ["O", 0.0332, 0.6922, 0.721], ["Sc", 0.9273, 0.3773, 0.7377], ["O", 0.0704, 0.1738, 0.504], ["P", 0.3466, 0.0264, 0.4775], ["O", 0.4452, 0.9551, 0.972], ["P", 0.8711, 0.0389, 0.5931], ["O", 0.8717, 0.3802, 0.4341], ["O", 0.7866, 0.2053, 0.5288], ["O", 0.8257, 0.626, 0.8116], ["O", 0.1984, 0.5041, 0.4991], ["O", 0.0337, 0.5439, 0.9712], ["O", 0.207, 0.2315, 0.9047], ["O", 0.4183, 0.4134, 0.9735], ["P", 0.6716, 0.1309, 0.8688], ["Sc", 0.0871, 0.6166, 0.6137], ["Sc", 0.683, 0.6007, 0.5799], ["P", 0.9984, 0.5769, 0.7007], ["O", 0.289, 0.8209, 0.9703], ["O", 0.9012, 0.3025, 0.5915], ["Sc", 0.8188, 0.2552, 0.6534], ["O", 0.93, 0.9582, 0.9028], ["O", 0.5794, 0.373, 0.7219], ["P", 0.4322, 0.3284, 0.5472], ["O", 0.1528, 0.0583, 0.8861], ["O", 0.348, 0.5527, 0.6961], ["O", 0.3267, 0.1441, 0.8493], ["O", 0.0107, 0.7186, 0.7895], ["O", 0.5891, 0.1234, 0.5321], ["O", 0.7272, 0.0116, 0.879], ["P", 0.3312, 0.1971, 0.7219], ["O", 0.396, 0.1984, 0.5383], ["O", 0.7658, 0.3567, 0.7579], ["O", 0.3583, 0.3843, 0.4426], ["P", 0.7199, 0.1024, 0.535], ["O", 0.146, 0.1405, 0.4382], ["O", 0.267, 0.1161, 0.6996], ["P", 0.9578, 0.4652, 0.9489], ["O", 0.2695, 0.8709, 0.8443], ["O", 0.9115, 0.2792, 0.6954], ["O", 0.4608, 0.7778, 0.8635], ["P", 0.5177, 0.4603, 0.9487], ["O", 0.8914, 0.8179, 0.5322], ["O", 0.9564, 0.4999, 0.9045], ["O", 0.7447, 0.6893, 0.4688], ["O", 0.8866, 0.5332, 0.7157], ["O", 0.0035, 0.2896, 0.7877], ["O", 0.8537, 0.092, 0.6303], ["O", 0.9271, 0.552, 0.4664], ["O", 0.5955, 0.4698, 0.6011], ["Sc", 0.9261, 0.7264, 0.4868], ["P", 0.8118, 0.9772, 0.9119], ["O", 0.5247, 0.3691, 0.524], ["O", 0.8495, 0.8669, 0.9875], ["O", 0.5962, 0.1536, 0.9081], ["O", 0.3942, 0.4839, 0.7707], ["O", 0.928, 0.7964, 0.4369], ["P", 0.4385, 0.6964, 0.6116], ["O", 0.1118, 0.7203, 0.9301], ["P", 0.2138, 0.1631, 0.8651], ["O", 0.1587, 0.5406, 0.8901], ["O", 0.5652, 0.6952, 0.607], ["O", 0.7407, 0.0123, 0.5024], ["O", 0.3687, 0.7483, 0.5823], ["O", 0.4722, 0.5417, 0.8334], ["O", 0.03, 0.9918, 0.4699], ["O", 0.1517, 0.8415, 0.7537], ["P", 0.5691, 0.2151, 0.9444], ["O", 0.3795, 0.1371, 0.46], ["O", 0.4928, 0.5171, 0.9125], ["O", 0.6392, 0.6112, 0.5236], ["O", 0.0073, 0.6063, 0.8472], ["O", 0.1957, 0.3876, 0.7987], ["O", 0.669, 0.2202, 0.683], ["O", 0.7047, 0.7109, 0.9751], ["O", 0.3183, 0.3921, 0.5415], ["P", 0.4657, 0.0861, 0.5466], ["O", 0.6431, 0.7235, 0.8251], ["O", 0.7293, 0.6281, 0.8767], ["O", 0.8335, 0.4625, 0.9588], ["O", 0.9995, 0.4817, 0.6008], ["O", 0.5958, 0.4436, 0.7872], ["P", 0.3321, 0.6172, 0.6605], ["O", 0.8922, 0.7108, 0.9439], ["O", 0.1381, 0.5961, 0.4376], ["O", 0.4801, 0.76, 0.9447], ["O", 0.4632, 0.0372, 0.5836], ["O", 0.2233, 0.0285, 0.4939], ["Sc", 0.2512, 0.4784, 0.74], ["P", 0.8608, 0.4418, 0.4729], ["O", 0.3933, 0.5664, 0.6235], ["O", 0.0872, 0.4844, 0.7112], ["O", 0.3582, 0.8981, 0.9086], ["O", 0.746, 0.0351, 0.5713], ["P", 0.5611, 0.2807, 0.6903], ["O", 0.0864, 0.6865, 0.5004], ["O", 0.5859, 0.5378, 0.9754], ["P", 0.952, 0.6119, 0.8041], ["P", 0.7586, 0.7099, 0.8435], ["P", 0.8816, 0.4309, 0.601], ["P", 0.0954, 0.3271, 0.8129], ["O", 0.8941, 0.9099, 0.5978], ["O", 0.5961, 0.3491, 0.9399], ["O", 0.0489, 0.1344, 0.9471], ["O", 0.7958, 0.7277, 0.5874], ["P", 0.1964, 0.4516, 0.5419], ["O", 0.5966, 0.2326, 0.7747], ["O", 0.7188, 0.1603, 0.4522], ["O", 0.3601, 0.9277, 0.4497], ["O", 0.2108, 0.6416, 0.6509], ["O", 0.1268, 0.2132, 0.8372], ["O", 0.7435, 0.8607, 0.9261], ["P", 0.1128, 0.7257, 0.7559], ["O", 0.7516, 0.2235, 0.8637], ["O", 0.269, 0.5797, 0.9472], ["O", 0.4521, 0.3204, 0.5909], ["O", 0.2872, 0.7014, 0.8901], ["O", 0.9041, 0.3729, 0.5042], ["O", 0.5852, 0.9949, 0.4562], ["O", 0.2843, 0.6902, 0.4723], ["O", 0.9783, 0.5046, 0.7851], ["O", 0.007, 0.3466, 0.9486], ["O", 0.8352, 0.8049, 0.8505], ["Sc", 0.9638, 0.2533, 0.542], ["P", 0.1588, 0.1186, 0.927], ["P", 0.7979, 0.7857, 0.958], ["O", 0.0113, 0.7423, 0.5848], ["O", 0.6554, 0.261, 0.6076], ["P", 0.6417, 0.3447, 0.7618], ["O", 0.5643, 0.5861, 0.4561], ["O", 0.191, 0.6266, 0.7634], ["O", 0.1957, 0.5457, 0.5693], ["P", 0.4665, 0.4526, 0.8035], ["O", 0.7313, 0.4749, 0.4775], ["O", 0.8196, 0.4259, 0.6385], ["O", 0.4459, 0.2047, 0.9544]]}, "structure_after_r2scan": {"lattice_angstrom": [[11.81, 0.0, 0.0], [0.0, 11.81, 0.0], [0.0, 0.0, 35.532]], "sites_fractional": [["In", 0.9676, 0.9646, 0.4208], ["In", 0.2742, 0.2542, 0.4218], ["In", 0.0063, 0.5111, 0.4111], ["In", 0.2574, 0.7463, 0.4187], ["In", 0.4832, 0.993, 0.4084], ["In", 0.7673, 0.2552, 0.4059], ["In", 0.4788, 0.4811, 0.4197], ["In", 0.7649, 0.7695, 0.4178], ["P", 0.1297, 0.37, 0.3767], ["P", 0.3705, 0.13, 0.371], ["P", 0.1266, 0.8736, 0.379], ["P", 0.3792, 0.6249, 0.3757], ["P", 0.6202, 0.3769, 0.3752], ["P", 0.8882, 0.1138, 0.3725], ["P", 0.6223, 0.8663, 0.3739], ["P", 0.8706, 0.6304, 0.3731], ["In", 0.0062, 0.2529, 0.3327], ["In", 0.2452, 0.9969, 0.3329], ["In", 0.0035, 0.752, 0.3331], ["In", 0.248, 0.4993, 0.3342], ["In", 0.5016, 0.2516, 0.3315], ["In", 0.7487, 0.9992, 0.3324], ["In", 0.4974, 0.7451, 0.3316], ["In", 0.7487, 0.5002, 0.3326], ["P", 0.125, 0.125, 0.2908], ["P", 0.375, 0.375, 0.2908], ["P", 0.125, 0.625, 0.2908], ["P", 0.375, 0.875, 0.2908], ["P", 0.625, 0.125, 0.2908], ["P", 0.875, 0.375, 0.2908], ["P", 0.625, 0.625, 0.2908], ["P", 0.875, 0.875, 0.2908], ["In", 0.0, 0.0, 0.2493], ["In", 0.25, 0.25, 0.2493], ["In", 0.0, 0.5, 0.2493], ["In", 0.25, 0.75, 0.2493], ["In", 0.5, 0.0, 0.2493], ["In", 0.75, 0.25, 0.2493], ["In", 0.5, 0.5, 0.2493], ["In", 0.75, 0.75, 0.2493], ["P", 0.125, 0.375, 0.2077], ["P", 0.375, 0.125, 0.2077], ["P", 0.125, 0.875, 0.2077], ["P", 0.375, 0.625, 0.2077], ["P", 0.625, 0.375, 0.2077], ["P", 0.875, 0.125, 0.2077], ["P", 0.625, 0.875, 0.2077], ["P", 0.875, 0.625, 0.2077], ["In", 0.0, 0.25, 0.1662], ["In", 0.25, 0.0, 0.1662], ["In", 0.0, 0.75, 0.1662], ["In", 0.25, 0.5, 0.1662], ["In", 0.5, 0.25, 0.1662], ["In", 0.75, 0.0, 0.1662], ["In", 0.5, 0.75, 0.1662], ["In", 0.75, 0.5, 0.1662], ["P", 0.125, 0.125, 0.1246], ["P", 0.375, 0.375, 0.1246], ["P", 0.125, 0.625, 0.1246], ["P", 0.375, 0.875, 0.1246], ["P", 0.625, 0.125, 0.1246], ["P", 0.875, 0.375, 0.1246], ["P", 0.625, 0.625, 0.1246], ["P", 0.875, 0.875, 0.1246], ["In", 0.9992, 0.997, 0.08], ["In", 0.242, 0.2537, 0.0842], ["In", 0.9981, 0.4995, 0.0818], ["In", 0.2459, 0.7545, 0.0816], ["In", 0.4991, 0.9993, 0.0843], ["In", 0.7494, 0.2533, 0.0835], ["In", 0.4976, 0.5044, 0.0845], ["In", 0.7445, 0.7607, 0.0811], ["P", 0.1216, 0.3661, 0.0375], ["P", 0.3619, 0.1179, 0.0452], ["P", 0.1188, 0.8668, 0.0353], ["P", 0.3802, 0.6326, 0.0417], ["P", 0.6272, 0.3842, 0.0449], ["P", 0.8699, 0.129, 0.0396], ["P", 0.6103, 0.8811, 0.0387], ["P", 0.8799, 0.6363, 0.0433], ["In", 0.9923, 0.2363, 0.9936], ["In", 0.2729, 0.9769, 0.0], ["In", 0.0076, 0.7274, 0.9889], ["In", 0.2624, 0.4934, 0.0046], ["In", 0.4802, 0.2605, 0.0131], ["In", 0.7255, 0.0225, 0.9979], ["In", 0.5173, 0.7276, 0.993], ["In", 0.7345, 0.5361, 0.0035], ["O", 0.9902, 0.6235, 0.6657], ["P", 0.4244, 0.8755, 0.9407], ["O", 0.8071, 0.4908, 0.5708], ["O", 0.4428, 0.2215, 0.7015], ["P", 0.1021, 0.1058, 0.4809], ["O", 0.627, 0.1859, 0.98], ["O", 0.0364, 0.4041, 0.8558], ["P", 0.6609, 0.5943, 0.485], ["O", 0.3022, 0.3586, 0.7318], ["P", 0.7038, 0.0435, 0.4616], ["O", 0.4041, 0.7475, 0.6593], ["O", 0.4289, 0.3511, 0.822], ["O", 0.9333, 0.0909, 0.5668], ["O", 0.4048, 0.9985, 0.5136], ["P", 0.1789, 0.6233, 0.4825], ["O", 0.5778, 0.1171, 0.8415], ["O", 0.7784, 0.9621, 0.4395], ["P", 0.8908, 0.7934, 0.5774], ["Sc", 0.5312, 0.6629, 0.8774], ["O", 0.3532, 0.1767, 0.7638], ["P", 0.3066, 0.8086, 0.8728], ["P", 0.1942, 0.6427, 0.9246], ["O", 0.7856, 0.0722, 0.9464], ["P", 0.0258, 0.5184, 0.8757], ["P", 0.5546, 0.3477, 0.6114], ["O", 0.0691, 0.3916, 0.5407], ["O", 0.5127, 0.3617, 0.654], ["O", 0.2469, 0.0573, 0.9489], ["Sc", 0.4533, 0.1919, 0.8074], ["O", 0.0174, 0.7077, 0.7268], ["Sc", 0.9112, 0.3879, 0.7408], ["O", 0.0839, 0.1774, 0.5147], ["P", 0.3345, 0.024, 0.4766], ["O", 0.485, 0.9757, 0.9561], ["P", 0.8538, 0.0398, 0.595], ["O", 0.8584, 0.3943, 0.4303], ["O", 0.7626, 0.2116, 0.5346], ["O", 0.7915, 0.63, 0.8236], ["O", 0.2097, 0.5111, 0.5042], ["O", 0.016, 0.5415, 0.9739], ["O", 0.2072, 0.2315, 0.9069], ["O", 0.4093, 0.4129, 0.9799], ["P", 0.6702, 0.1409, 0.8692], ["Sc", 0.0805, 0.6218, 0.6189], ["Sc", 0.6751, 0.5962, 0.5826], ["P", 0.9893, 0.5903, 0.7066], ["O", 0.3441, 0.8321, 0.9739], ["O", 0.8965, 0.3061, 0.5945], ["Sc", 0.8045, 0.2583, 0.6559], ["O", 0.9254, 0.9692, 0.905], ["O", 0.5659, 0.3881, 0.7202], ["P", 0.3976, 0.3193, 0.5498], ["O", 0.1432, 0.0648, 0.8853], ["O", 0.3288, 0.5957, 0.7078], ["O", 0.3187, 0.1474, 0.8493], ["O", 0.9612, 0.7273, 0.7935], ["O", 0.5686, 0.1211, 0.5352], ["O", 0.7197, 0.0197, 0.8818], ["P", 0.3163, 0.231, 0.7262], ["O", 0.3717, 0.1867, 0.5409], ["O", 0.7478, 0.3741, 0.7585], ["O", 0.3529, 0.3918, 0.4406], ["P", 0.7001, 0.1052, 0.5388], ["O", 0.1322, 0.1681, 0.4445], ["O", 0.2339, 0.1709, 0.7032], ["P", 0.9433, 0.4628, 0.9507], ["O", 0.2008, 0.8459, 0.8566], ["O", 0.8934, 0.2919, 0.6979], ["O", 0.4117, 0.7729, 0.8532], ["P", 0.5007, 0.4644, 0.9526], ["O", 0.8907, 0.8175, 0.5347], ["O", 0.9373, 0.5041, 0.9073], ["O", 0.7458, 0.6877, 0.4715], ["O", 0.8753, 0.5447, 0.7187], ["O", 0.9899, 0.2993, 0.7911], ["O", 0.8381, 0.0944, 0.632], ["O", 0.9273, 0.5441, 0.4706], ["O", 0.5758, 0.462, 0.5952], ["Sc", 0.9244, 0.7223, 0.4905], ["P", 0.8073, 0.9876, 0.9142], ["O", 0.4742, 0.3718, 0.5232], ["O", 0.8406, 0.8712, 0.9914], ["O", 0.5926, 0.1709, 0.9078], ["O", 0.3727, 0.5289, 0.7859], ["O", 0.9282, 0.7994, 0.4412], ["P", 0.4493, 0.688, 0.62], ["O", 0.1142, 0.7293, 0.9397], ["P", 0.2074, 0.1701, 0.8656], ["O", 0.1386, 0.5532, 0.8944], ["O", 0.577, 0.6802, 0.6203], ["O", 0.7272, 0.0197, 0.5051], ["O", 0.3931, 0.7255, 0.5856], ["O", 0.4969, 0.5389, 0.8432], ["O", 0.0039, 0.0252, 0.4733], ["O", 0.1113, 0.8587, 0.7666], ["P", 0.5593, 0.2231, 0.9446], ["O", 0.3661, 0.137, 0.4609], ["O", 0.4618, 0.5243, 0.9187], ["O", 0.6336, 0.6114, 0.5254], ["O", 0.9889, 0.6143, 0.8505], ["O", 0.1773, 0.4067, 0.8017], ["O", 0.6517, 0.2256, 0.6846], ["O", 0.6964, 0.7174, 0.9773], ["O", 0.2727, 0.3638, 0.5509], ["P", 0.4455, 0.0771, 0.5481], ["O", 0.6306, 0.7599, 0.8428], ["O", 0.7005, 0.6332, 0.8896], ["O", 0.8204, 0.4527, 0.9621], ["O", 0.9861, 0.4892, 0.6075], ["O", 0.5747, 0.4616, 0.7848], ["P", 0.3248, 0.6397, 0.6686], ["O", 0.8846, 0.7174, 0.9467], ["O", 0.1414, 0.5944, 0.4409], ["O", 0.4981, 0.7684, 0.9335], ["O", 0.4425, 0.0217, 0.5841], ["O", 0.2079, 0.019, 0.4897], ["Sc", 0.2383, 0.508, 0.7506], ["P", 0.8536, 0.4369, 0.4721], ["O", 0.3944, 0.5684, 0.6375], ["O", 0.0775, 0.5004, 0.7194], ["O", 0.3499, 0.8993, 0.9053], ["O", 0.7275, 0.0333, 0.574], ["P", 0.5456, 0.2906, 0.6905], ["O", 0.0859, 0.6853, 0.5031], ["O", 0.5705, 0.5458, 0.9781], ["P", 0.9145, 0.618, 0.8106], ["P", 0.7424, 0.7162, 0.8586], ["P", 0.8715, 0.434, 0.6034], ["P", 0.0813, 0.3396, 0.8158], ["O", 0.8793, 0.9112, 0.5998], ["O", 0.5827, 0.3597, 0.9426], ["O", 0.0519, 0.1327, 0.9497], ["O", 0.788, 0.7259, 0.5878], ["P", 0.1752, 0.4572, 0.5455], ["O", 0.5802, 0.2495, 0.7739], ["O", 0.7301, 0.1674, 0.4546], ["O", 0.3556, 0.9273, 0.4482], ["O", 0.2083, 0.6609, 0.6534], ["O", 0.1219, 0.2273, 0.8392], ["O", 0.737, 0.8733, 0.9303], ["P", 0.0771, 0.7413, 0.7657], ["O", 0.7561, 0.2281, 0.865], ["O", 0.2482, 0.5656, 0.9528], ["O", 0.434, 0.3097, 0.5922], ["O", 0.2891, 0.6954, 0.9009], ["O", 0.89, 0.3452, 0.4973], ["O", 0.5795, 0.0172, 0.4561], ["O", 0.2835, 0.6965, 0.4751], ["O", 0.9387, 0.5108, 0.7914], ["O", 0.9965, 0.346, 0.9485], ["O", 0.8369, 0.7923, 0.8666], ["Sc", 0.9462, 0.2544, 0.544], ["P", 0.157, 0.1169, 0.927], ["P", 0.7907, 0.793, 0.9606], ["O", 0.0029, 0.746, 0.5896], ["O", 0.6398, 0.2571, 0.608], ["P", 0.6236, 0.3621, 0.7609], ["O", 0.565, 0.5893, 0.4569], ["O", 0.1548, 0.6444, 0.7761], ["O", 0.1856, 0.547, 0.5742], ["P", 0.4595, 0.4712, 0.8097], ["O", 0.7274, 0.4747, 0.4804], ["O", 0.7975, 0.4291, 0.6385], ["O", 0.4364, 0.2109, 0.9544]]}, "definitions": "The barrier for holes is the channel's valence edge less the insulator's, and that for electrons is the insulator's conduction edge less the channel's. By our own rule, the glass's valence edge passes over one filled level for every 20 anions, which in oxides usually puts it 0.2 to 0.7 eV under the highest, and with nitrogen can put it further. Its conduction edge passes over up to as many empty levels that are spread over fewer than ten atoms.", "run_times": ["r²SCAN and HSE06 on the channel's crystal in our DFT code (8 atoms): 28 s on 16 vCPUs (AMD EPYC).", "melt, quench and vibrations of the glass with PET-MAD, 6 runs (112 atoms): 2,142 to 3,061 s each on 4 vCPUs (AMD EPYC).", "r²SCAN relaxation of the glass in our DFT code, 5 runs (112 atoms): 196 to 743 s each on 16 vCPUs (AMD EPYC, Intel Xeon).", "levels of the glass in our DFT code, once with HSE06 and twice with dielectric-dependent PBE0, 5 runs (112 atoms): 290 to 446 s each on 16 vCPUs (AMD EPYC, Intel Xeon).", "r²SCAN relaxation of the glass in our DFT code, with no result: 1,686 s on 16 vCPUs (Intel Xeon).", "melt and quench of the insulator on the channel with PET-MAD, 10 runs (252 atoms): 598 to 1,652 s each on 16 vCPUs (AMD EPYC, Intel Xeon).", "r²SCAN relaxation of the stack in our DFT code, 10 runs (252 atoms): 284 to 575 s each on 16 vCPUs (AMD EPYC, Intel Xeon)."]}